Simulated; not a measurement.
{"material": "amorphous InGaZnO₄", "defect": "Co in place of Ga", "method": "These results are calculated by density functional theory, in the hybrid HSE06 unless a key names another functional. The film is modelled by 6 periodic cells, with no surface, which were chosen from 8 for a low energy and a wide gap. First the learned potential PET-MAD-S 1.6 quenched them from the melt at about 60 K/ps, with springs to keep hot anions from pairing. r²SCAN then aged each by keeping whichever of over 100 local disturbances lowered it, and r²SCAN+rVV10 relaxed it to zero stress. Plain r²SCAN then relaxed its atoms once more. Each site is a random Ga atom of a cell. The film only relaxes about the defect, and isn't melted or annealed with it, so an impurity that was there during growth may be bonded otherwise. Our plane-wave PAW DFT code relaxed each charge at fixed volume and spin, first in r²SCAN (500 eV) from distorted starts and from the neighbouring charges' structures, and then in HSE06 (450 eV) from the best of those, at the k-point (¼, ¼, ¼), with Γ too for the band edges. Spin–orbit coupling and zero-point motion are left out. Charged cells have Kumagai and Oba's correction, and vertical levels that of Gake et al., both in our own code, with the film's dielectric constants from perturbation theory in r²SCAN, at Γ in one to three of its cells.", "known_error": "In our tests, mostly on vacancies, H and main-group guests in oxides and nitrides, a site's thermodynamic level in HSE06 moved by 0.05 eV in VASP at the same structures (root mean square), by 0.2 in a cell four times as large, and by 0.2 with 60% more starts, which moved a mean of six sites by 0.1. Most hardly moved, and a few by 1 eV or more. Those starts moved HSE06's vertical levels by 0.4 eV, and formation energies in both HSE06 and r²SCAN by 0.2, apart from two sites in Si₃N₄. Where we compared them, HSE06's gaps of such cells lay from about 1.5 eV under measured ones (SiO₂ and AlN) to about 1 over (Nb₂O₅), so whether a level near an edge is in a real film's gap isn't settled.", "check_against_measurements": "In HSE06, eleven vertical levels in amorphous oxides were 0.9 eV from measured absorption, photoemission and detrapping energies (root mean square), which misses our bar of 0.6, though an absorption also has the attraction that these leave out. The error in a change was 1.2 eV, against 2.1 for predicting none. HSE06's thermodynamic levels in two silicate glasses failed against redox potentials in melts: under 80% of pairs were in order, and changes were worse than predicting none. A melt compensates each charge and these cells don't, and the errors follow the defect's charge, by about 1 eV for each unit.", "definitions": "A level is the Fermi level at which two relaxed charges are equal in energy, whatever barrier lies between them. A vertical level keeps the atoms of its first charge, and has no attraction between electron and hole. Each method's edges are its own highest filled and lowest empty levels of the same cell with nothing added. They can be tail states, and they and the film's own traps can lie on the miscoordinated atoms that a fast quench leaves. U is the level at which a charge gains an electron less that at which it loses one. It is given only at sites where every carrier is on or beside the defect, and the spin on the Co changes in both steps with no bond between anions made or broken, so its mean needn't be the difference of the mean levels. A carrier counts as spread if under about half of it lies in a sphere of 15 atoms' volume. So small a cell can't hold a shallow, hydrogen-like state. A state with no unpaired electron is spin-restricted. Each method has its own state of each charge, which is the lowest that it found, except that one with a spread carrier has to be 0.7 eV lower to count, and one with a carrier trapped elsewhere 0.5 eV. Charges that weren't tried can be lower, as the film itself can trap further carriers. A bond is any contact within 0.45 Å of the covalent radii's sum that no third atom bridges at over 80°. Formation energies have the Fermi level at the method's own valence edge, and exchange atoms with fcc Co and α-Ga. They leave out what the glass itself gained, where undoing the defect shows a gain. If the Co held all the change, its formal valence would be the charge plus 3. An atom's spin or share is that in its Voronoi cell.", "charges_tried": ["+1", "0", "−1", "−2"], "site": "4 of 6", "place_angstrom": [5.01, 8.21, 5.47], "bonds_of_the_Ga_that_was_there_in_r2scan": "O at 1.88, O at 1.89, O at 1.89, O at 1.89, O at 2.24 Å", "the_host_cells_atoms_by_number_of_bonds_in_r2scan": {"Ga": {"4": 9, "5": 5, "6": 1}, "In": {"5": 5, "6": 10}, "O": {"3": 24, "4": 36}, "Zn": {"4": 11, "5": 4}}, "structure_before_relaxing_made_from_the_r2scan_host": {"lattice_angstrom": [[10.903, -0.011, -0.027], [-0.012, 10.698, -0.102], [-0.027, -0.1, 10.955]], "positions_angstrom": {"Ga1": [5.69, 5.49, 4.15], "Ga2": [9.83, 1.01, 4.79], "Ga3": [9.52, 4.23, 11.1], "Ga4": [4.11, -0.54, 3.29], "Ga5": [3.78, 9.61, 0.17], "Ga6": [2.34, 6.7, 9.95], "Ga7": [9.78, 8.36, 5.24], "Ga8": [8.16, 7.44, -0.08], "Ga9": [10.02, 4.22, 5.88], "Ga10": [1.46, 1.82, 6.13], "Ga11": [1.55, 4.39, 7.52], "Ga12": [-0.01, 6.71, 0.47], "Ga13": [7.14, 2.9, 5.71], "Ga14": [5.27, 1.11, 8.09], "In15": [8.59, 1.51, 8.51], "In16": [2.72, 9.09, 8.07], "In17": [6.26, 4.55, 12.26], "In18": [7.21, 10.22, 10.59], "In19": [3.75, 6.66, 1.92], "In20": [1.58, 0.93, 1.96], "In21": [7.14, 10.53, 5.3], "In22": [9.68, 1.56, 0.81], "In23": [7.26, 4.57, 8.95], "In24": [11.16, 9.44, 10.3], "In25": [0.88, 8.36, 2.6], "In26": [9.12, 5.59, 3.28], "In27": [4.13, 5.8, 7.1], "In28": [4.2, 4.17, -1.23], "In29": [3.87, 2.98, 3.33], "O30": [9.85, 7.59, 10.16], "O31": [3.21, 2.49, 10.66], "O32": [10.76, 5.06, 7.33], "O33": [8.02, 0.63, 1.49], "O34": [9.54, 3.87, 1.92], "O35": [7.96, 1.67, 4.49], "O36": [6.08, 3.6, 10.45], "O37": [9.01, 0.54, 6.68], "O38": [3.69, 0.23, 8.37], "O39": [5.23, 7.38, 3.78], "O40": [9.3, 10.7, 9.89], "O41": [10.69, 9.85, 1.39], "O42": [1.63, 2.57, 7.81], "O43": [3.7, 7.79, 6.78], "O44": [4.45, 4.93, 2.85], "O45": [3.91, 9.66, 4.97], "O46": [2.21, 10.51, 0.02], "O47": [7.72, 8.63, 1.25], "O48": [5.56, 3.63, 4.93], "O49": [2.52, 4.99, 6.0], "O50": [9.61, 8.48, 7.1], "O51": [2.04, 9.99, 3.12], "O52": [8.32, 4.37, 5.25], "O53": [5.74, 2.71, 2.07], "O54": [2.07, 6.73, 3.03], "O55": [0.3, 5.04, -0.19], "O56": [-0.04, 4.95, 4.36], "O57": [3.71, 8.11, 9.82], "O58": [3.05, 5.4, 11.16], "O59": [10.59, 1.43, 3.07], "O60": [8.25, 6.23, 7.98], "O61": [0.65, 8.06, 4.85], "O62": [8.11, 5.48, 10.88], "O63": [6.79, 0.59, 8.94], "O64": [1.24, 7.59, 8.7], "O65": [5.65, 6.68, 0.85], "O66": [0.68, 2.01, 0.3], "O67": [3.73, 1.06, 2.41], "O68": [1.96, 3.17, 2.44], "O69": [5.79, 6.15, 5.9], "O70": [6.55, 8.85, 6.33], "O71": [7.79, 3.18, 7.49], "O72": [5.41, 5.67, 8.77], "O73": [10.7, 2.55, 5.58], "O74": [2.7, 5.26, 8.66], "O75": [1.02, 10.36, 8.58], "O76": [4.71, 2.93, 8.02], "O77": [8.9, 2.84, 10.13], "O78": [7.13, 5.43, 2.98], "O79": [0.73, 0.15, 5.84], "O80": [7.06, 8.27, 9.62], "O81": [9.15, 9.87, 4.26], "O82": [2.93, 2.13, 5.09], "O83": [6.08, 10.27, 3.39], "O84": [8.66, 7.05, 4.75], "O85": [10.09, 7.01, 2.05], "O86": [5.94, 1.32, 6.31], "O87": [4.17, 8.82, 1.79], "O88": [1.47, 7.77, 0.44], "O89": [5.23, 10.69, 0.02], "Zn90": [7.69, 8.19, 7.76], "Zn91": [10.29, 6.86, 8.16], "Zn92": [1.55, 6.1, 4.72], "Zn93": [0.2, 3.35, 3.21], "Zn94": [1.78, 3.77, 0.58], "Zn95": [10.51, 10.23, 7.29], "Zn96": [5.43, 7.18, 9.97], "Zn97": [4.33, 2.7, 6.2], "Zn98": [8.96, 9.74, 2.29], "Zn99": [1.98, 9.57, 5.04], "Zn100": [7.74, 6.07, 6.13], "Zn101": [6.83, 1.35, 2.84], "Zn102": [2.18, 1.23, 9.48], "Zn103": [4.72, 1.74, 0.7], "Zn104": [6.16, 8.3, 2.34], "Co105": [5.01, 8.21, 5.47]}}, "gap_in_hse06_ev": 2.78, "gap_in_r2scan_ev": 1.63, "levels": [{"charges": "+1/0", "above_valence_edge_in_hse06_ev": 0.78, "below_conduction_edge_in_hse06_ev": 2.0, "above_valence_edge_in_r2scan_ev": 0.61}, {"charges": "0/−1", "above_valence_edge_in_hse06_ev": 2.33, "below_conduction_edge_in_hse06_ev": 0.46, "above_valence_edge_in_r2scan_ev": 1.84}, {"charges": "−1/−2", "above_valence_edge_in_hse06_ev": null, "below_conduction_edge_in_hse06_ev": null, "notes_on_hse06": ["Here there is no value, as a carrier is spread over the cell at charge −2."]}], "vertical_levels": [{"from_charge": "+1", "to_charge": "0", "above_valence_edge_in_hse06_ev": 1.94, "below_conduction_edge_in_hse06_ev": 0.85}, {"from_charge": "0", "to_charge": "+1", "above_valence_edge_in_hse06_ev": -0.17, "below_conduction_edge_in_hse06_ev": 2.96, "notes_on_hse06": ["Here it lies within the valence band."]}, {"from_charge": "0", "to_charge": "−1", "above_valence_edge_in_hse06_ev": 3.31, "below_conduction_edge_in_hse06_ev": -0.52, "notes_on_hse06": ["Here it lies within the conduction band."]}, {"from_charge": "−1", "to_charge": "0", "above_valence_edge_in_hse06_ev": 1.32, "below_conduction_edge_in_hse06_ev": 1.47}], "u_by_charge_in_hse06_ev": {"0": 1.54}, "states_in_hse06": [{"charge": "+1", "unpaired_electrons": 3, "carriers": "on or beside the defect", "lowest_of_the_charges_tried_at_fermi_levels": "below 0.78 eV", "formation_energy_in_r2scan_ev": 1.89, "correction_included_in_hse06_ev": 0.15, "bonds_of_the_added_Co": "O at 1.80, O at 1.81, O at 1.85, O at 1.86, O at 1.93 Å", "atoms_with_most_spin": [{"atom": "Co105", "spin": 2.44}, {"atom": "O70", "spin": 0.28, "from_the_added_atom_angstrom": 1.9, "bonds": "Co at 1.86, Zn at 1.98, In at 2.07 Å"}], "other_minima": [{"uncorrected_energy_over_this_in_hse06_ev": 0.26, "unpaired_electrons": 5}, {"uncorrected_energy_over_this_in_hse06_ev": 0.35, "unpaired_electrons": 1}], "unpaired_electrons_tried_in_either_method": [1, 3, 5], "starts": {"HSE06": 3, "r²SCAN": 16}, "largest_force_ev_per_angstrom": 0.012, "relaxed_positions_of_atoms_that_moved_over_0.15_angstrom": {"O45": [3.99, 9.42, 4.92], "O48": [5.58, 3.73, 5.04], "O69": [5.72, 6.32, 5.87], "O79": [0.88, 0.08, 5.94]}}, {"charge": "0", "unpaired_electrons": 4, "carriers": "on or beside the defect", "lowest_of_the_charges_tried_at_fermi_levels": "above 0.78 eV and below 2.33 eV", "formation_energy_in_r2scan_ev": 2.51, "bonds_of_the_added_Co": "O at 1.87, O at 1.88, O at 1.91, O at 1.91, O at 2.23 Å", "atoms_with_most_spin": [{"atom": "Co105", "spin": 3.17}, {"atom": "O39", "spin": 0.2, "from_the_added_atom_angstrom": 1.9, "bonds": "Co at 1.87, Zn at 1.97, Ga at 2.01, In at 2.47 Å"}, {"atom": "O70", "spin": 0.18, "from_the_added_atom_angstrom": 1.9, "bonds": "Co at 1.88, Zn at 1.95, In at 2.06 Å"}, {"atom": "O45", "spin": 0.17, "from_the_added_atom_angstrom": 1.9, "bonds": "Ga at 1.84, Co at 1.91, Zn at 1.93 Å"}], "other_minima": [{"uncorrected_energy_over_this_in_hse06_ev": 0.19, "unpaired_electrons": 2}], "unpaired_electrons_tried_in_either_method": [0, 2, 4], "starts": {"HSE06": 2, "r²SCAN": 12}, "largest_force_ev_per_angstrom": 0.032}, {"charge": "−1", "unpaired_electrons": 3, "carriers": "on or beside the defect", "lowest_of_the_charges_tried_at_fermi_levels": "above 2.33 eV", "formation_energy_in_r2scan_ev": 4.35, "correction_included_in_hse06_ev": 0.12, "bonds_of_the_added_Co": "O at 1.96, O at 1.99, O at 2.00, O at 2.02 Å", "atoms_with_most_spin": [{"atom": "Co105", "spin": 2.71}], "unpaired_electrons_tried_in_either_method": [1, 3], "starts": {"HSE06": 1, "r²SCAN": 10}, "largest_force_ev_per_angstrom": 0.008, "relaxed_positions_of_atoms_that_moved_over_0.15_angstrom": {"In22": [9.74, 1.41, 0.71], "In27": [4.1, 5.98, 7.07], "O43": [3.51, 7.89, 6.75]}}, {"charge": "−2", "unpaired_electrons": 2, "carriers": "some spread over the cell", "bonds_of_the_added_Co": "O at 1.96, O at 1.98, O at 2.00, O at 2.01 Å", "atoms_with_most_spin": [{"atom": "Co105", "spin": 2.7}], "other_minima": [{"uncorrected_energy_over_this_in_hse06_ev": 0.0, "unpaired_electrons": 4}], "unpaired_electrons_tried_in_either_method": [0, 2, 4], "starts": {"HSE06": 4, "r²SCAN": 13}, "largest_force_ev_per_angstrom": 0.013, "relaxed_positions_of_atoms_that_moved_over_0.15_angstrom": {"In22": [9.73, 1.42, 0.71], "In27": [4.1, 5.97, 7.07], "O43": [3.51, 7.88, 6.74]}}]}